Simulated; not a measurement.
{"formula": "Rb2CdSnSe4", "space_group": "I-42m", "property": "spin–orbit splittings at the band edges", "method": {"name": "r²SCAN with spin–orbit coupling", "program": "dft", "known_error": "In our tests on 11 semiconductors with no atom heavier than tellurium, r²SCAN's split-off energies were typically 5% under the measured ones (in Carrier and Wei, arXiv:cond-mat/0403409), while its gaps are usually too narrow, and its spin splittings have had only one test against measurement (Sakano et al., arXiv:1205.3005)."}, "notes": ["The bands, and so the gap, were made self-consistent with spin–orbit coupling, with no atom moved.", "The remaining notes are on the crystal's structure and ground state.", "The gap in r²SCAN+rVV10 is typically 20 to 30% too narrow, by our tests.", "With spin–orbit coupling a gap in r²SCAN+rVV10 is usually too narrow, so it needn't be nearer the real one than the gap without."], "caution": "Some of these results are doubtful; see the notes after them.", "values": {"r²SCAN_gap_without_the_coupling_eV": 2.25, "r²SCAN_gap_with_the_coupling_eV": 2.12, "valence_top_at": "Γ", "conduction_bottom_at": "Γ", "valence_spin_splitting_meV": 0, "valence_spin_splitting_coefficient_α_eV_Å": "under 0.05", "conduction_spin_splitting_meV": 0, "conduction_spin_splitting_coefficient_α_eV_Å": "under 0.05"}, "structure": {"cell": {"a": 8.259, "c": 7.007}, "sites": [["Rb", "4c", 0, 0.5, 0], ["Cd", "2a", 0, 0, 0], ["Sn", "2b", 0, 0, 0.5], ["Se", "8i", 0.1676, 0.1676, 0.2659]], "relaxed_in": "r²SCAN+rVV10", "starting_structure": "a calculated one, made by putting other elements into a structure from the Materials Project or the Crystallography Open Database and relaxing it with the learned potential PET-OMat"}, "ground_state": {"method": "r²SCAN+rVV10", "program": "dft", "energy_above_hull_meV_per_atom": 0, "magnetic_order": "none"}, "notes_on_the_results": {"notes": ["Without the coupling, the valence edge at Γ has three levels within 441 meV. With it, the second pair of levels there lies 176 meV lower than the first, and the third 656 meV lower. The closest fit to one threefold level has a split-off energy of 390 meV. That doesn't count as a value, since levels so far apart may be unrelated, and fit by chance.", "Without the coupling, the conduction edge isn't a threefold level that lies clear of the other bands, so it gets no split-off energy.", "Spins at the valence edge: the band's two branches lie within 1 meV of each other. Near Γ they have no splitting that is linear in k, or one with a coefficient under 0.05 eV Å. The fit gives about 0.010, which is too small to be resolved here.", "Spins at the conduction edge: the band's two branches lie within 1 meV of each other. Near Γ they have no splitting that is linear in k, or one with a coefficient under 0.05 eV Å. The fit gives about 0.015, which is too small to be resolved here."]}, "run_times": {"this_property": ["r²SCAN single point, 2 runs (8 atoms): 16 s (45 k-points) and 31 s (192 k-points) on 4 vCPUs (Intel Xeon).", "r²SCAN single point with band energies, 2 runs (8 atoms, 45 k-points): 10 s (bands at 3 k-points) and 21 s (bands at 34 k-points) on 4 vCPUs (Intel Xeon).", "r²SCAN+SOC single point with band energies (8 atoms, 45 k-points, with a search for the band edges over many further k-points): 20 s on 16 vCPUs (AMD EPYC).", "Together these used 11 vCPU-minutes."]}}